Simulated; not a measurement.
{"formula": "ScMg3Pd6", "space_group": "P2_1/m", "property": "orbital make-up of the electronic states", "method": {"name": "r²SCAN, with Löwdin's projections of the states", "program": "our DFT code", "known_error": "In our tests on 61 crystals, our DFT code and VASP agreed within 0.05 eV on a centre and 1 point on a share nine times in ten, but another choice of orbitals often changes a share by 10 to 60% of itself, and typically moves a centre by 0.1 eV, or by 0.3 for an early metal's d and 0.7 for a metal's p."}, "notes": ["Our DFT code projects the states on free atoms' orbitals, made orthogonal by Löwdin's method, and our own script averages over energy, so counts and shares are approximate.", "A shell's centre is the mean energy of the middle 80% of its filled states, over all its element's atoms, and its marks are the means around their 10% and 90% points. Its count includes its share of the bonds, so a formally empty shell has one too.", "Energies are from the Fermi level, and states are counted down to −12 eV, or −17 for Sc 3d. A shell may have gaps between its marks, so its centre is a mean and needn't be a level. Weight in a distant band can pull a mark far out, and the centre too.", "Densities of states are of both spins, and are converged to about 5%, except beside narrow peaks and in dips. Those at the Fermi level are averaged over about 0.1 eV, so beside a steep edge they take in its tail.", "The d shell of Sc is wide enough to take in part of the neighbours' states, so its weight in the filled states and at the Fermi level can be too high."], "caution": "Some of these results are doubtful; see the notes after them.", "values": {"filled_shells": {"Sc 3d": {"electrons_per_atom": 1.7, "centre_eV": -2.72, "lower_mark_eV": -4.6, "upper_mark_eV": -0.5}, "Pd 4d": {"electrons_per_atom": 9.5, "centre_eV": -3.07, "lower_mark_eV": -4.5, "upper_mark_eV": -1.6}}, "states_at_the_fermi_level_per_eV_per_atom": 0.26, "mean_states_per_eV_per_atom_in_ranges_from_the_fermi_level": {"−1.5 to 0 eV": 0.49, "−0.3 to 0 eV": 0.28, "0 to 0.3 eV": 0.27, "0 to 1.5 eV": 0.38}, "shares_at_the_fermi_level_percent": {"Pd 4d": 26, "Sc 3d": 15, "the rest": 59}, "states_at_the_fermi_level_per_eV_per_atom_of_its_element": {"Sc 3d": 0.38, "Pd 4d": 0.11}}, "structure": {"cell": {"a": 8.309, "b": 4.173, "c": 9.181, "beta": 97.31}, "sites": [["Sc", "2e", 0.0616, 0.25, 0.3775], ["Mg", "2e", 0.2463, 0.25, 0.0216], ["Mg", "2e", 0.4488, 0.25, 0.6028], ["Mg", "2e", 0.6531, 0.25, 0.1916], ["Pd", "2e", 0.1549, 0.25, 0.7054], ["Pd", "2e", 0.3689, 0.25, 0.3079], ["Pd", "2e", 0.5424, 0.25, 0.8983], ["Pd", "2e", 0.7462, 0.25, 0.4908], ["Pd", "2e", 0.8474, 0.25, 0.7913], ["Pd", "2e", 0.9402, 0.25, 0.0918]], "relaxed_in": "r²SCAN", "starting_structure": "a calculated one from the Alexandria database"}, "ground_state": {"method": "r²SCAN", "program": "our DFT code", "energy_above_hull_meV_per_atom": 40, "magnetic_order": "none"}, "notes_on_the_results": {"notes": ["Within 1.5 eV of the Fermi level the density of states, per eV and atom and averaged over about 0.1 eV, is highest (1.14) at the lower end of that range. Within 1.5 eV of the Fermi level it is lowest (0.24) at +0.05 eV.", "The rest of the states lies in shells that aren't named, such as most elements' outer s, or in no orbital, as between the atoms. At the Fermi level it is so large that the named shells are a poor description. Most metals' empty p shells aren't projected on, so their neighbours' counts and shares take in part of that weight."]}, "run_times": {"this_property": ["Our DFT code, r²SCAN single point with density of states (20 atoms, 180 k-points, 1,024-point k-mesh for the density of states): 78 s on 16 vCPUs (AMD EPYC)."]}}